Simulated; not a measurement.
{"formula": "Sr2NiRhO5", "space_group": "Cc", "property": "relaxed structure and formation energy", "method": {"name": "r²SCAN+U (U = 2.4 eV on Ni)", "program": "dft", "known_error": "On oxides and halides with a U in our tests, it missed measured formation enthalpies by 0.03 eV per atom and volumes by 1% on average. Its competing phases and elements may have used any of our builds. Put on one zero, their energies agreed within 0.13 meV per atom in nine of ten, but about one magnetic run in fifty ended in another state."}, "notes": ["A learned potential took the relaxation's first steps, and DFT finished it. No distortion of lower symmetry was looked for, except any that an order of spins or orbitals brings, so the crystal may be unstable against one.", "The hull is built from a list of measured and predicted phases of these elements, in the same method. Most of those were relaxed by a learned potential and then loosely by DFT, which in a few left the potential's cell as it was.", "The energies of the metals with a U, and of O₂, F₂ and Cl₂, each have a shift that is fitted to measured formation enthalpies.", "A label such as Sr1 counts that element's sites, in the structure's order.", "The formation energy is relative to fcc Sr (ferromagnetic in r²SCAN, unlike the real metal; the moments lower that metal by about 8 meV per Sr atom), Ni's fitted energy, fcc Rh and O₂'s fitted energy.", "Our list of phases has no other structure of this formula, so none was compared.", "The calculation leaves out spin–orbit coupling, which is strong on Rh, and can change or remove the moments, and with them the order and any gap.", "r²SCAN+U can choose the wrong magnetic order, or give one to a crystal that really has none.", "With a U, an order of the d orbitals can distort a crystal far more than it really does."], "caution": "Some of these results are doubtful; see the notes after them.", "values": {"formation_energy_eV_per_atom": -1.957, "energy_above_hull_meV_per_atom": 107, "band_gap_eV": 0.24, "gap_is_direct": false, "least_direct_gap_eV": 0.25, "density_g_per_cm3": 5.95, "volume_Å3_per_atom": 12.92, "magnetic_order": "antiferromagnetic", "kind_of_order_is_decided_in_this_method": true, "net_moment_μB_per_formula_unit": 0.0, "dimensions_of_bonding": 3, "is_polar": true, "nearest_neighbours_Å": {"Ni–O": 1.87, "Rh–O": 2.0, "Sr–O": 2.43}, "neighbours": {"Sr1": "8 O (6 at 2.43 to 2.62 and 2 at 3.09 to 3.18 Å)", "Sr2": "8 O at 2.45 to 2.86 Å", "Ni": "5 O (4 at 1.87 to 2.12 and 1 at 2.43 Å) [distorted NiO₅ trigonal bipyramid]", "Rh": "6 O at 2.00 to 2.10 Å [RhO₆ octahedron, angles 75 to 105°]", "O1": "2 Rh at 2.05 and 2.08 Å (105° apart) and 3 Sr (1 at 2.44, 1 at 2.61 and 1 at 2.62 Å)", "O2": "1 Rh at 2.04 Å, 1 Ni at 2.43 Å and 4 Sr at 2.53 to 2.62 Å", "O3": "2 Ni at 1.94 and 1.97 Å, 1 Rh at 2.00 Å and 2 Sr at 2.62 and 2.86 Å", "O4": "2 Rh at 2.07 and 2.10 Å, 1 Ni at 2.12 Å and 3 Sr (1 at 2.54, 1 at 3.09 and 1 at 3.18 Å)", "O5": "1 Ni at 1.87 Å and 4 Sr (1 at 2.43, 2 at 2.45 and 1 at 2.49 Å)"}, "shortest_distances_of_other_pairs_Å": {"Ni–Rh": 2.97, "Sr–Rh": 3.11, "Sr–Ni": 3.27, "Sr–Sr": 3.28, "Ni–Ni": 3.28, "Rh–Rh": 3.28}, "lowest_mixture_of_other_formulas": [{"formula": "Sr2RhO4", "space_group": "I4_1/acd", "share_of_atoms": 0.778, "formation_energy_eV_per_atom": -2.301, "structure_is_from": "the Materials Project"}, {"formula": "NiO", "space_group": "Fm-3m", "share_of_atoms": 0.222, "formation_energy_eV_per_atom": -1.234, "structure_is_from": "the Materials Project"}], "energy_above_that_mixture_meV_per_atom": 107}, "structure": {"cell": {"a": 3.28, "b": 13.552, "c": 10.466, "beta": 90.38}, "sites": [["Sr", "4a", 0, 0.1002, 0], ["Sr", "4a", 0.0013, 0.1394, 0.3716], ["Ni", "4a", 0.0118, 0.4624, 0.2231], ["Rh", "4a", 0.0117, 0.2122, 0.6532], ["O", "4a", 0.0023, 0.2782, 0.034], ["O", "4a", 0.0074, 0.3616, 0.6788], ["O", "4a", 0.0153, 0.0659, 0.6278], ["O", "4a", 0.0207, 0.3103, 0.2724], ["O", "4a", 0.4933, 0.004, 0.3929]], "relaxed_in": "r²SCAN+U (U = 2.4 eV on Ni)", "before_relaxation": {"source": "a calculated one from the Alexandria database", "space_group": "Cmc2_1", "cell": {"a": 3.359, "b": 13.836, "c": 10.477}, "sites": [["Sr", "4a", 0, 0.1003, 0], ["Sr", "4a", 0, 0.135, 0.3697], ["Ni", "4a", 0, 0.4527, 0.2231], ["Rh", "4a", 0, 0.2149, 0.6508], ["O", "4a", 0, 0.0656, 0.6337], ["O", "4a", 0, 0.2783, 0.0307], ["O", "4a", 0, 0.3057, 0.271], ["O", "4a", 0, 0.3605, 0.6761], ["O", "4a", 0, 0.4982, 0.8926]]}}, "notes_on_the_results": {"notes": ["The crystal's relaxation began in space group Cmc2_1 with 18 atoms in the primitive cell, and didn't keep that symmetry.", "Through its 8 O, Sr1 shares faces with 3 Sr, edges with 3 Sr, 4 Ni and 3 Rh, and corners with 4 Sr and 3 Rh. Through its 8 O, Sr2 shares faces with 3 Sr and 1 Rh, edges with 3 Sr, 2 Ni and 2 Rh, and corners with 4 Sr, 3 Ni and 2 Rh. Through its 5 O, Ni shares edges with 6 Sr and 2 Rh, and corners with 3 Sr, 2 Ni (Ni–O–Ni 114°) and 1 Rh. Through its 6 O, Rh shares a face with 1 Sr, edges with 5 Sr, 2 Ni and 2 Rh, and corners with 5 Sr and 1 Ni.", "Occupations of the d shells' natural orbitals, out of 1 for each spin, with U = 2.4 eV on Ni: Ni, majority 1.00 × 3, 0.99 × 2 and minority 1.00, 0.99, 0.90, 0.19, 0.15.", "The electrons with a U may settle in several states, and this is the lowest that a search found in this cell. The orbitals with a U have less symmetry than the starting structure, and the atoms were free to follow.", "The band gap is indirect, from a point near k = (0.25, 0.25, −0.5) to a point near k = (0.3, 0.5, 0.37). The least direct gap lies at a point near k = (0.28, 0.46, 0.37). Here k is in the reciprocal axes of the conventional cell.", "The crystal has moments on Rh, which has no U, and in our tests on such compounds so narrow a gap in r²SCAN+U was typically a seventh of HSE06's."]}, "run_times": {"relaxation_and_ground_state": ["The learned potential PET-OMat, first guess at the structure, which DFT may not use (18 atoms): 10 s on 4 vCPUs (AMD EPYC).", "r²SCAN+U single point, 12 runs (18 atoms): from 30 s to 1.8 min (both of those: 81 k-points, spin-polarised) on 4 vCPUs, summing to 13 min.", "r²SCAN+U single point, 26 runs (spin-polarised): from 18 s (36 atoms, 40 k-points, light settings) to 7.6 min (72 atoms, 48 k-points) on 16 vCPUs, summing to 32 min.", "r²SCAN+U search for the lowest filling of the orbitals, 3 runs (18 atoms, 12 k-points, spin-polarised, light settings): 92 s to 18 min each on 4 vCPUs (Intel Xeon), summing to 30 min.", "r²SCAN+U relaxation, 8 runs (spin-polarised): from 40 s (18 atoms, 96 k-points, 3 steps) to 9.9 min (72 atoms, 36 k-points, 6 steps) on 16 vCPUs, summing to 19 min.", "r²SCAN+U single point (18 atoms, 45 k-points, spin-polarised): 14 min on 4 vCPUs (Intel Xeon).", "r²SCAN+U single point with band energies, 3 runs (18 atoms, 192 k-points, spin-polarised): from 58 s (bands at 30 k-points) to 89 s (bands at 278 k-points) on 16 vCPUs, summing to 3.9 min.", "Together these used 18 vCPU-hours."]}}